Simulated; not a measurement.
{"material": "amorphous SiO₂/largely crystalline HfO₂ with an oxide layer of 75% Y and 25% Ge", "family": "dipole layers between amorphous silica and largely crystalline hafnia", "design": {"dopant": "Y", "codopant": "Ge", "share": 25}, "added_cations_1e14_per_cm2": {"Ge": 1.81, "Y": 5.44}, "method": "Learned potentials made this structure. NEP89 quenched the two films, and PET-MAD relaxed them, and then, with every mass set to 25 u, melted the middle of the stack at 5000 K, held it at 3200 K for 4.5 ps, cooled it to 1400 K in 9 ps and then to 100 K, and relaxed it. r²SCAN at 500 eV (PAW, Γ point, dipole correction) then relaxed it for up to 12 steps, towards 0.12 eV/Å. Atoms tagged 0 stayed where the potentials put them, and those tagged 2 moved as one body. The undoped stacks' and crystalline oxides' values were calculated beforehand in the DFT code, with the same PAW files. A threshold shift is the vacuum step of a blank, which is the same stack with a layer of HfO₂, less this stack's.", "check_against_measurements": "This method missed its check: for six elements, differences between mean shifts were 0.32 V off, where 0.25 was allowed and predicting no change gives 0.44. That supports a large change's direction, and not its size. The other quantities are unchecked. No measured shift was compared for Ge. Measured with Y alone, in other stacks: −0.14 V for 0.1 nm of its oxide, and −0.22 V for 0.7 nm (Zheng et al., IEEE Transactions on Electron Devices, 2022).", "limits": "There is no silicon channel, gate metal or fixed charge, and the layer was put at the interface by hand. The potentials have no explicit long-range electrostatics. PET-MAD's energies favour large dipoles more than r²SCAN's do, so it probably exaggerates differences between layers. The slab's free faces can set its gap. The melt's height is fixed by an assumed volume for each oxide, which the added thickness mostly repeats.", "note": "This is one small glass. Its step scatters from glass to glass by 0.6 to 1.2 V, depending on the layer, so only the mean of many is a prediction. A state's shares are as the DFT code divides it among the atoms, and another division would give other shares.", "zero_of_the_shifts": "The blank only adds HfO₂ to HfO₂, which should shift nothing, yet its vacuum step lies 0.26 ± 0.05 V from that of the stack with no layer, for an unknown cause. So the zero of these shifts is unsure by about that much, and those from the blank were mostly more negative than the measured ones.", "threshold_shift_of_all_cells_V": {"mean": -0.322, "standard_error": 0.075, "cells": 128, "mean_from_the_stack_with_no_layer": -0.057}, "r2SCAN": {"vacuum_step_hafnia_less_silica_eV": -3.231, "slab_gap_eV": 2.741, "highest_filled_state_shares": {"O": 0.94, "Si": 0.04, "Hf": 0.0, "Ge": 0.0, "Y": 0.02}, "lowest_empty_state_shares": {"O": 0.4, "Si": 0.0, "Hf": 0.6, "Ge": 0.0, "Y": 0.0}, "threshold_shift_V": 1.232, "largest_force_left_eV_per_angstrom": 0.093, "dopants": {"Ge": {"effective_coordination_number": 4.39, "oxygen_bond_angstrom": 1.794, "share_of_its_oxygens_on_Si": 0.22, "share_of_its_oxygens_on_Hf": 0.78}, "Y": {"effective_coordination_number": 5.15, "oxygen_bond_angstrom": 2.284, "share_of_its_oxygens_on_Si": 0.5, "share_of_its_oxygens_on_Hf": 0.54}}, "Si_O_Si_bridges": 40, "oxygens_on_one_Si": 16, "O_O_bonds": 0}, "HSE06_on_that_structure": {"vacuum_step_hafnia_less_silica_eV": -3.46, "slab_gap_eV": 3.71}, "structure_from_the_learned_potentials": {"cell_angstrom": [10.5, 10.5, 29.0], "elements": "O O O O Si O O Si O O O Si O O Si O O Si O O O O O O O O O O Si O Si O Si O O Si O Si O O O O Si O Si O O Si O O Si Si Si O O Si O O O O O Si Si O Si Si O Si Si Si O O O O O O O O O O O Hf Hf O Hf Hf O O O O O O O O O O O O O Hf O Hf O Hf O O O Hf O O O O Hf O O O O O Hf O Hf O Hf Hf Hf Hf Hf Hf Hf Hf O O O Hf Hf O O Hf O O O Hf O Hf O Ge O Y Y Y O O O O O Y O O O Y O O Y Ge O", "tags": "101111010100111100110011010010011000100010010101010101110000000101001001112111112221212111222121222222121211122211112212112111112122122222221112111111111111111111111", "positions_angstrom": [[1.041, 1.83, 9.824], [8.316, 8.392, 5.296], [7.242, 6.34, 11.448], [1.937, 2.043, 12.873], [1.892, 3.591, 12.455], [9.525, 6.216, 12.85], [6.318, 6.711, 5.117], [4.562, 4.668, 10.997], [1.421, 1.264, 5.371], [6.336, 0.355, 10.254], [6.534, 1.057, 5.796], [5.37, 5.598, 5.809], [5.983, 8.516, 11.338], [4.257, 5.109, 9.442], [2.28, 8.471, 12.664], [0.557, 3.768, 11.511], [9.181, 1.003, 5.437], [1.27, 0.757, 8.668], [3.766, 9.002, 13.259], [9.404, 1.633, 11.358], [0.269, 9.429, 5.572], [5.67, 9.144, 5.604], [2.383, 7.923, 11.124], [3.171, 7.536, 8.69], [2.613, 5.385, 7.412], [4.694, 6.139, 11.734], [7.86, 4.992, 7.973], [8.038, 2.604, 7.154], [8.655, 5.628, 11.657], [3.978, 0.631, 5.572], [2.709, 4.539, 6.028], [9.295, 5.884, 10.146], [5.973, 7.059, 12.054], [3.137, 3.019, 6.325], [5.168, 0.045, 7.869], [8.206, 8.943, 8.196], [1.502, 9.732, 9.306], [0.126, 0.5, 5.954], [1.202, 4.577, 5.435], [2.591, 0.856, 7.741], [8.383, 4.088, 12.191], [9.595, 8.329, 7.617], [6.825, 8.054, 5.878], [6.039, 7.267, 13.659], [2.78, 1.459, 6.24], [5.785, 3.673, 11.214], [8.992, 4.563, 5.634], [10.307, 2.673, 10.551], [10.44, 6.802, 5.643], [7.92, 10.167, 12.196], [10.389, 5.257, 6.116], [2.701, 8.675, 9.733], [3.793, 6.082, 8.252], [4.09, 1.622, 10.012], [9.438, 3.443, 9.431], [7.139, 9.571, 10.947], [3.939, 5.173, 5.14], [8.042, 10.459, 7.63], [7.034, 8.044, 7.507], [0.086, 0.824, 7.567], [4.993, 6.322, 7.209], [9.786, 8.22, 6.002], [7.77, 4.099, 6.623], [8.124, 8.953, 9.792], [9.235, 4.966, 8.842], [4.88, 0.386, 9.429], [6.305, 4.276, 5.965], [5.329, 0.082, 6.246], [8.069, 1.962, 15.535], [7.97, 1.132, 6.518], [10.423, 5.112, 7.75], [3.979, 9.643, 10.052], [5.041, 7.161, 20.083], [4.617, 3.646, 20.259], [5.784, 7.171, 23.829], [9.802, 7.28, 20.178], [2.198, 2.253, 18.517], [2.409, 4.994, 18.913], [4.611, 0.227, 20.224], [7.694, 8.579, 19.032], [8.546, 1.92, 22.067], [1.826, 8.917, 23.455], [4.413, 0.168, 22.356], [1.714, 7.395, 16.701], [9.66, 3.67, 22.356], [5.9, 5.236, 19.739], [5.824, 5.414, 21.873], [1.884, 10.475, 19.413], [4.451, 9.118, 18.201], [8.344, 0.649, 16.479], [8.226, 7.166, 23.881], [2.974, 0.168, 23.88], [3.297, 5.418, 22.068], [6.442, 2.085, 15.57], [0.533, 7.17, 23.827], [9.701, 1.793, 18.374], [5.784, 3.667, 23.831], [0.576, 8.916, 21.87], [2.974, 3.667, 23.883], [1.826, 5.417, 23.455], [8.225, 0.167, 23.879], [7.078, 8.916, 23.456], [10.224, 9.056, 18.002], [1.826, 1.915, 23.455], [3.412, 0.696, 16.233], [0.574, 5.418, 21.869], [9.879, 0.092, 20.231], [0.712, 8.917, 19.764], [4.789, 2.018, 18.107], [3.297, 1.919, 22.067], [8.548, 8.917, 22.066], [8.546, 5.419, 22.065], [10.311, 7.863, 16.053], [7.019, 0.397, 19.292], [10.069, 5.765, 18.236], [5.601, 9.489, 15.29], [8.225, 3.669, 23.883], [5.824, 1.91, 21.873], [8.722, 10.474, 18.27], [0.574, 1.909, 21.871], [5.037, 0.829, 15.05], [4.909, 5.25, 18.045], [7.077, 1.916, 23.457], [5.822, 9.06, 19.693], [3.456, 0.474, 18.172], [0.814, 5.638, 19.766], [0.643, 1.786, 19.706], [2.097, 5.983, 15.11], [4.411, 3.669, 22.359], [3.508, 3.739, 17.871], [2.974, 7.167, 23.881], [5.825, 8.915, 21.873], [1.96, 7.401, 19.653], [9.663, 0.168, 22.354], [7.077, 5.417, 23.457], [3.297, 8.918, 22.066], [0.534, 3.67, 23.825], [4.412, 7.17, 22.356], [5.784, 0.169, 23.829], [0.533, 0.168, 23.827], [7.636, 5.805, 18.994], [5.875, 1.974, 19.794], [1.526, 4.469, 13.772], [9.662, 7.168, 22.354], [10.103, 9.247, 14.761], [4.808, 8.157, 14.505], [7.138, 3.438, 19.485], [7.185, 2.196, 11.978], [3.338, 0.79, 11.913], [3.5, 7.068, 17.904], [8.634, 1.817, 14.012], [3.211, 4.047, 11.675], [2.928, 4.469, 16.21], [8.539, 7.417, 16.847], [5.086, 1.246, 13.146], [9.905, 0.083, 13.078], [8.722, 3.377, 16.064], [1.856, 7.318, 13.656], [0.084, 5.96, 15.376], [8.857, 3.906, 18.194], [3.992, 7.054, 15.574], [1.487, 9.875, 12.5], [9.766, 4.442, 14.012], [8.697, 7.118, 18.561], [10.343, 3.708, 20.103]]}, "structure_after_r2SCAN": {"cell_angstrom": [10.5, 10.5, 29.0], "elements": "O O O O Si O O Si O O O Si O O Si O O Si O O O O O O O O O O Si O Si O Si O O Si O Si O O O O Si O Si O O Si O O Si Si Si O O Si O O O O O Si Si O Si Si O Si Si Si O O O O O O O O O O O Hf Hf O Hf Hf O O O O O O O O O O O O O Hf O Hf O Hf O O O Hf O O O O Hf O O O O O Hf O Hf O Hf Hf Hf Hf Hf Hf Hf Hf O O O Hf Hf O O Hf O O O Hf O Hf O Ge O Y Y Y O O O O O Y O O O Y O O Y Ge O", "tags": "101111010100111100110011010010011000100010010101010101110000000101001001112111112221212111222121222222121211122211112212112111112122122222221112111111111111111111111", "positions_angstrom": [[1.079, 1.822, 9.868], [8.316, 8.392, 5.296], [7.195, 6.468, 11.447], [1.915, 2.222, 13.03], [1.894, 3.743, 12.521], [9.498, 6.392, 12.774], [6.318, 6.711, 5.117], [4.554, 4.75, 11.017], [1.421, 1.264, 5.371], [6.327, 0.454, 10.219], [6.534, 1.057, 5.796], [5.37, 5.598, 5.809], [5.927, 8.623, 11.266], [4.22, 5.148, 9.476], [2.208, 8.704, 12.559], [0.597, 3.839, 11.509], [9.181, 1.003, 5.437], [1.27, 0.757, 8.668], [3.687, 9.279, 13.125], [9.404, 1.734, 11.363], [0.269, 9.429, 5.572], [5.67, 9.144, 5.604], [2.36, 8.013, 11.097], [3.21, 7.564, 8.691], [2.613, 5.385, 7.412], [4.659, 6.216, 11.773], [7.86, 4.992, 7.973], [8.038, 2.604, 7.154], [8.617, 5.767, 11.602], [3.978, 0.631, 5.572], [2.709, 4.539, 6.028], [9.258, 5.948, 10.099], [5.92, 7.192, 12.024], [3.137, 3.019, 6.325], [5.168, 0.045, 7.869], [8.206, 8.943, 8.196], [1.467, 9.724, 9.261], [0.126, 0.5, 5.954], [1.202, 4.577, 5.435], [2.591, 0.856, 7.741], [8.389, 4.233, 12.147], [9.595, 8.329, 7.617], [6.825, 8.054, 5.878], [5.974, 7.514, 13.617], [2.78, 1.459, 6.24], [5.813, 3.806, 11.195], [8.992, 4.563, 5.634], [10.355, 2.726, 10.559], [10.44, 6.802, 5.643], [7.858, 10.287, 12.189], [10.389, 5.257, 6.116], [2.707, 8.727, 9.692], [3.793, 6.082, 8.252], [4.124, 1.762, 9.902], [9.473, 3.466, 9.443], [7.113, 9.67, 10.917], [3.939, 5.173, 5.14], [8.042, 10.459, 7.63], [7.034, 8.044, 7.507], [0.086, 0.824, 7.567], [4.993, 6.322, 7.209], [9.786, 8.22, 6.002], [7.77, 4.099, 6.623], [8.11, 9.007, 9.8], [9.235, 4.966, 8.842], [4.874, 0.47, 9.391], [6.305, 4.276, 5.965], [5.329, 0.082, 6.246], [8.024, 2.417, 15.45], [7.97, 1.132, 6.518], [10.423, 5.112, 7.75], [3.914, 9.782, 10.036], [5.105, 7.963, 20.07], [4.731, 4.461, 20.196], [5.907, 7.992, 23.768], [9.893, 8.05, 20.177], [2.332, 3.061, 18.562], [2.487, 5.81, 18.771], [4.66, 1.042, 20.168], [7.705, 9.354, 19.011], [8.67, 2.741, 22.006], [1.95, 9.738, 23.394], [4.536, 0.989, 22.295], [1.659, 7.818, 16.614], [9.784, 4.491, 22.295], [5.983, 6.072, 19.658], [5.948, 6.236, 21.812], [1.851, 11.23, 19.172], [4.484, 9.885, 18.153], [8.28, 1.212, 16.52], [8.349, 7.987, 23.82], [3.097, 0.989, 23.819], [3.421, 6.239, 22.007], [6.405, 2.468, 15.296], [0.656, 7.991, 23.766], [9.775, 2.575, 18.272], [5.907, 4.488, 23.77], [0.7, 9.737, 21.809], [3.098, 4.488, 23.822], [1.949, 6.238, 23.394], [8.349, 0.988, 23.818], [7.202, 9.738, 23.396], [10.108, 9.584, 18.027], [1.95, 2.736, 23.394], [3.409, 1.31, 16.179], [0.698, 6.239, 21.808], [9.966, 0.895, 20.177], [0.769, 9.671, 19.705], [4.882, 2.763, 18.024], [3.42, 2.74, 22.006], [8.672, 9.738, 22.005], [8.669, 6.24, 22.004], [10.212, 8.124, 16.047], [7.091, 1.173, 19.306], [10.161, 6.573, 18.17], [5.488, 9.892, 15.142], [8.348, 4.49, 23.822], [5.948, 2.731, 21.812], [8.775, 11.206, 18.305], [0.697, 2.73, 21.81], [4.952, 1.24, 14.872], [4.999, 6.082, 17.963], [7.2, 2.737, 23.396], [5.841, 9.855, 19.636], [3.508, 1.239, 18.094], [0.905, 6.411, 19.678], [0.7, 2.599, 19.611], [2.045, 6.342, 15.071], [4.535, 4.49, 22.298], [3.656, 4.497, 17.849], [3.098, 7.988, 23.82], [5.948, 9.736, 21.812], [2.028, 8.196, 19.564], [9.786, 0.99, 22.293], [7.201, 6.238, 23.396], [3.42, 9.739, 22.005], [0.657, 4.491, 23.764], [4.536, 7.991, 22.295], [5.908, 0.99, 23.768], [0.657, 0.989, 23.766], [7.807, 6.585, 19.2], [5.96, 2.778, 19.708], [1.542, 4.758, 13.733], [9.786, 7.989, 22.293], [10.044, 9.506, 14.771], [4.764, 8.516, 14.359], [7.173, 4.217, 19.211], [7.177, 2.347, 11.913], [3.214, 1.064, 11.757], [3.511, 7.821, 17.742], [8.72, 2.137, 14.008], [3.245, 4.034, 11.704], [3.039, 4.906, 16.122], [8.4, 7.885, 16.857], [4.997, 1.489, 12.964], [9.852, 0.269, 13.063], [8.597, 3.878, 15.948], [1.751, 7.614, 13.61], [0.028, 6.206, 15.388], [8.912, 4.705, 17.982], [3.909, 7.515, 15.492], [1.387, 10.077, 12.349], [9.757, 4.649, 13.938], [8.755, 7.929, 18.58], [10.422, 4.51, 20.029]]}, "run_times": ["melt and quench of 2 cells with the learned potential PET-MAD, 64 runs (165 atoms): 2,286 to 6,324 s each on 4 vCPUs (AMD EPYC, Intel Xeon).", "r²SCAN relaxation, 128 runs (165 atoms): 93 to 1,275 s each on 16 vCPUs (AMD EPYC, Intel Xeon).", "HSE06 single point, 4 runs (165 atoms): 415 to 929 s each on 16 vCPUs (AMD EPYC, Intel Xeon)."]}